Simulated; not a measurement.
{"formula": "MgGa6Sn2", "space_group": "C2/m", "property": "optical response and colour of a metal", "method": {"name": "r²SCAN", "program": "dft", "known_error": "In our tests on 21 metals, its reflectance near 633 nm missed the measured one by 4 percentage points in the median, but by 19 to 28 in copper, TiN and AuAl₂, and in an earlier test by 38 in VN."}, "notes": ["The spectrum is that of independent particles, without local fields or spin–orbit coupling. The free electrons' damping isn't calculated, but taken as 0.1 eV. The transitions between bands are smeared by 0.1 eV, and their lifetimes, which would smooth peaks and dips, are left out.", "A reflectance is a flat surface's at normal incidence, and the colour is that of its mirror reflection in daylight. They and ε are means over polarisations. The film is free-standing and has that mean ε, and the sunlight is AM1.5G. The sphere is far smaller than the wavelength, and a value for a range is a mean over photon energy.", "The lowest plasmon is taken as the first energy at which ε₁ rises through zero with an ε₂ under 2, or under 5 if that zero is sharp. The strongest peak of energy loss can lie far higher. Over 8 eV ε₁ often grazes zero, so the plasmon can be many eV wide, and another zero could have counted. Its energy hasn't been tested against measurement.", "The remaining notes are on the crystal's structure and ground state.", "r²SCAN puts grey tin, the reference for Sn, about 0.1 eV per atom too far below white tin, the metal (against the real difference in Mehl et al., arXiv:2010.07168). So a metal's formation energy can be about 0.1 eV too high for each Sn atom, as our fit to measured intermetallics also finds, with a wide scatter. That changes its energy above the hull only where elemental Sn is a competing phase."], "caution": "The crystal's structure or ground state is in some doubt; see the notes after the results.", "structure": {"cell": {"a": 11.883, "b": 3.955, "c": 8.862, "beta": 118.09}, "sites": [["Mg", "2a", 0, 0, 0], ["Ga", "4i", 0.0365, 0, 0.7008], ["Ga", "4i", 0.334, 0, 0.0535], ["Ga", "4i", 0.3654, 0, 0.4098], ["Sn", "4i", 0.3378, 0, 0.7143]], "relaxed_in": "r²SCAN", "starting_structure": "a calculated one from the Alexandria database"}, "values": {"unscreened_plasma_energy_of_free_electrons_eV": 7.8, "least_unscreened_plasma_energy_over_polarisations_eV": 7.21, "polarisation_of_plasmon_and_onset": "in the direction in which the crystal conducts best", "lowest_plasmon_eV": 13.65, "interband_onset_eV": null, "reflectance_percent": {"450 nm": 86, "550 nm": 86, "633 nm": 86, "650 nm": 86}, "permittivity_at_633_nm": {"ε1": -43, "ε2": 25}, "interband_ε2": {"0.5 eV": 240, "0.75 eV": 140, "1 eV": 86, "1.25 eV": 59, "1.5 eV": 48, "2 eV": 23, "3 eV": 8.2, "5 eV": 2.1}, "plasmonic_quality_−ε1/ε2_at_633_nm": 1.7, "colour_CIELAB": {"L*": 94, "a*": 0, "b*": 0, "C*": 0}, "sunlight_absorbed_by_an_opaque_piece_percent": 13, "daylight_through_a_10_nm_film_percent": 10, "width_of_hyperbolic_range_eV": 0.0, "absorption_of_a_small_sphere_in_water_um2_per_um3": {"400 to 700 nm": 4.3, "700 to 1350 nm": 1.1}, "mean_interband_ε2_from_800_to_2500_nm": 104}, "ground_state": {"method": "r²SCAN", "program": "dft", "energy_above_hull_meV_per_atom": 139, "magnetic_order": "none"}, "notes_on_the_results": {"notes": ["The free electrons' plasma energy is 7.80 eV (8.4 along b, 7.8 at 12° from a and 7.2 at 40° from c). The plasmon is given for light polarised in the direction in which the crystal conducts best. With the transitions between bands, the lowest plasmon lies at 13.65 eV, where that polarisation's ε₁ rises through zero and ε₂, with the free electrons' part, is 0.12.", "For light polarised in the direction in which the crystal conducts best, the ε₂ of the transitions between bands is already over 1 at 0.3 eV, the lowest energy that is looked at, so no onset is given. A clear window, in which it stays under 1 just above the plasmon, is looked for only where the plasmon lies under 5 eV.", "At 633 nm, depending on the polarisation, the reflectance runs from 84 to 89%, a contrast of 5 points.", "The absorption of a small sphere of it in water has no strong, clear peak between 0.5 and 5 eV, but rises to 53 μm² per μm³ by 5 eV. The sphere's plasmon needs ε₁ near −3.5 and a small ε₂.", "The remaining notes are on the crystal's structure and ground state.", "Started from a learned potential's guess instead, DFT relaxes the crystal into another form, with space group C2/m and 20.76 Å³ per atom, which is 5 meV per atom lower."]}, "run_times": {"this_property": ["r²SCAN single point with independent-particle optics (9 atoms, 384 k-points, 96-point k-mesh for the optics, 114 bands, k·p interpolation between the k-points): 78 s on 16 vCPUs (Intel Xeon)."]}}